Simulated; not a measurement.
{"formula": "Li4(OH)3Cl", "space_group": "P2_1/m", "property": "band gap", "method": {"name": "HSE06, without phonons or spin–orbit coupling, but for the values that name the coupling", "program": "dft"}, "structure": {"cell": {"a": 5.345, "b": 7.337, "c": 6.174, "beta": 93.32}, "sites": [["Li", "2e", 0.0692, 0.25, 0.4191], ["Li", "2e", 0.3935, 0.25, 0.1693], ["Li", "4f", 0.3516, 0.516, 0.6439], ["O", "2e", 0.7511, 0.25, 0.2479], ["O", "4f", 0.2863, 0.0497, 0.3446], ["H", "2e", 0.8367, 0.25, 0.1146], ["H", "4f", 0.1872, 0.5384, 0.2623], ["Cl", "2e", 0.1732, 0.25, 0.8212]], "relaxed_in": "r²SCAN", "starting_structure": "a calculated one from the Materials Project"}, "values": {"band_gap_eV": 6.51, "gap_type": "direct", "valence_top_at": "Γ", "conduction_bottom_at": "Γ", "least_direct_gap_eV": 6.51, "band_gap_with_spin_orbit_eV": 6.51}, "ground_state": {"method": "r²SCAN", "program": "dft", "energy_above_hull_meV_per_atom": 0, "band_gap_eV": 5.38, "magnetic_order": "none"}, "notes_on_the_results": {"notes": ["Spin–orbit coupling doesn't change the gap in r²SCAN on this structure, and so is taken not to change HSE06's."], "on_the_method": {"known_error": "In our tests on 19 crystals other than halides to which it gave over 6 eV, HSE06 missed the measured gap, mostly an edge of absorption, by 0.65 eV on average, and was usually too narrow."}}, "run_times": {"this_property": ["HSE06 single point (22 atoms, 24 k-points): 26 s on 16 vCPUs (AMD EPYC).", "r²SCAN+SOC single point with band energies (22 atoms, 45 k-points, with a search for the band edges): 72 s on 16 vCPUs (AMD EPYC).", "Together these used 26 vCPU-minutes.", "Of these, the runs added for a study of the band edges with spin–orbit coupling used 19 vCPU-minutes."]}}